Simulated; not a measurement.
{"formula": "AgAlO2", "space_group": "P6_3/mmc", "property": "dielectric response", "method": {"name": "r²SCAN perturbation theory, at 0 K", "program": "dft", "known_error": "In our tests against measurements, in r²SCAN, electronic permittivities over 5, in transition metals' compounds, were typically 16% too high (12 crystals), and static ones under 20 in those compounds were 13% off (10, mostly measured at room temperature)."}, "notes": ["The indices and the reflectance, at normal incidence, hold well below the gap and above the vibrations, and the polarisability is by Clausius and Mossotti's relation. A single permittivity is a mean over directions, and the single index and the reflectance follow from the mean electronic permittivity. The principal indices are listed lowest first, and the birefringence is their spread.", "Tensors have x along a and y in the plane of a and b, and a Born tensor is that of the atom at its site's listed position, with a row for each direction of the field.", "The listed frequencies are harmonic, at Γ and transverse, with each degenerate set given once. Stability away from Γ wasn't calculated.", "The remaining notes are on the crystal's structure and ground state.", "r²SCAN puts Cu's and Ag's filled d levels too high, so such a compound's gap is typically 0.8 to 1.5 eV too narrow, and can close."], "values": {"static_permittivity": 10.0, "electronic_permittivity": 5.31, "ionic_permittivity": 4.72, "refractive_index": 2.3, "principal_refractive_indices": [2.238, 2.337, 2.337], "birefringence": 0.099, "reflectance_below_the_gap": 0.156, "electronic_polarisability_Å3_per_formula_unit": 6.2, "static_permittivity_tensor": [[11.0, 0, 0], [0, 11.0, 0], [0, 0, 8.13]], "electronic_permittivity_tensor": [[5.46, 0, 0], [0, 5.46, 0], [0, 0, 5.01]], "born_charges_e": [{"site": "Ag", "mean": 1.17, "tensor": [[0.86, 0, 0], [0, 0.86, 0], [0, 0, 1.79]]}, {"site": "Al", "mean": 3.09, "tensor": [[3.11, 0, 0], [0, 3.11, 0], [0, 0, 3.06]]}, {"site": "O", "mean": -2.13, "tensor": [[-1.99, 0, 0], [0, -1.99, 0], [0, 0, -2.42]]}], "infrared_active_frequencies_cm-1": [96, 374, 481, 655], "permittivity_that_each_adds": [0.95, 0.11, 2.73, 0.93], "other_optical_frequencies_cm-1": [48, 57, 196, 296, 413, 421, 477, 712, 740, 807], "highest_polar_longitudinal_frequency_cm-1": 820}, "measured": ["Measured on AgAlO2 (3-layer polytype, R-3m): highest zone-centre phonon 711 cm⁻¹ (powder, Raman)."], "structure": {"cell": {"a": 2.88, "c": 12.26}, "sites": [["Ag", "2c", "1/3", "2/3", 0.25], ["Al", "2a", 0, 0, 0], ["O", "4f", "1/3", "2/3", 0.0779]], "relaxed_in": "r²SCAN", "starting_structure": "a measured one from the Crystallography Open Database"}, "ground_state": {"method": "r²SCAN", "program": "dft", "energy_above_hull_meV_per_atom": 0, "magnetic_order": "none"}, "notes_on_the_results": {"notes": ["Of the 4.72 that the ions add to the mean permittivity, 2.73 comes from the vibration at 481 cm⁻¹ (kinetic energy 51% Al and 49% O), 0.95 from that at 96 cm⁻¹ (35% Ag, 32% Al and 32% O) and 0.93 from that at 655 cm⁻¹ (52% O and 48% Al). The polar vibrations' mean frequency, weighted by what each adds and taken over inverse squares, is 200 cm⁻¹.", "The lowest optical vibration's kinetic energy is 53% O and 47% Al, and the highest one's 56% O and 44% Al.", "The structure's symmetry forbids piezoelectricity."]}, "run_times": {"this_property": ["r²SCAN DFPT Γ-point phonons, permittivity and Born charges with their ground state (8 atoms, 300 k-points, 400-point k-mesh for the field's response in a reduced basis): 46 s on 16 vCPUs (AMD EPYC)."]}}